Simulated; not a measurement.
{"material": "amorphous Ta₁₀Te₉₀ oxide", "family": "optical oxide films and glasses", "design": {"base": "Te", "second": "Ta", "second_percent": 10, "third": null, "third_percent": 0, "fourth": null, "fourth_percent": 0}, "nominal_atomic_percent": {"O": 67.21, "Ta": 3.28, "Te": 29.51}, "method": "One cell of this glass, which learned potentials quenched from the melt and DFT then relaxed. One cell's values scatter about the glass's. Springs kept the hot anions from pairing. So fast a quench leaves more disorder than a real glass has, and the composition may really crystallise or unmix. VASP then calculated the cells in r²SCAN+rVV10 at one k-point, without spin. A cell counts as relaxed if no force is over 0.15 eV/Å. A learned potential proposes how the ions follow a strain or a field, and directions in which it slides are pinned. That can leave one cell's modulus a fifth too high. The moduli are Voigt's averages, an upper bound. Neighbours are counted within 1.32 times the cation's usual distance to its three nearest anions, and their means are over the cations. The mean bond length averages each kind of bond's median. The formation energy is from the elements' crystals and molecules, whose runs had their own cutoff and k-meshes, with no correction. The electrons' responses are plain r²SCAN's. The spectrum is of independent electrons on a finer mesh, with the empty bands raised by HSE06's shift. Tauc's line is fitted where α is 30,000 to 200,000 per cm, and no gap is given where it ends well below the cells' lowest transitions. The index is at 633 nm, from ε∞ in a finite field, with that spectrum's dispersion.", "check_against_measurements": {"summary": "Against measurements on dense films and bulk glasses of oxides and oxynitrides, this method's mean error, and its root-mean-square error in a change, were: density 1% low and 5% (45 cases); Young's modulus 18% low and 21% (29 cases); index 1% high and 3% (34 cases); dielectric constant κ 3% low and 37% (76 cases); Tauc gap 13% low and 23% (31 cases, and 1 with no value). Over amorphous materials of all sorts, they were 1% high and 2% for 50 bond lengths, and 1% high and 13% for 53 coordination numbers. No formation energy or thermal conductivity was compared.", "properties": {"density": {"bar": "met", "least_change_taken_as_resolved": "12%"}, "Young's modulus": {"bar": "missed, with an error in a change of 21% (23% among films), against a bar of 11% and 64% for predicting no change", "least_change_taken_as_resolved": "26%"}, "refractive index": {"bar": "missed, with an error in a change of 4.1% among films, against a bar of 3.5% and 19% for predicting no change", "least_change_taken_as_resolved": "7%"}, "dielectric constant κ": {"bar": "missed, with an error in a change of 37% (45% among films), against a bar of 15% and 90% for predicting no change", "least_change_taken_as_resolved": "57%"}, "Tauc gap": {"bar": "missed, with an error in a change of 23%, against a bar of 9% and 39% for predicting no change", "least_change_taken_as_resolved": "26%"}, "mean bond length": {"bar": "missed, with an error in a change of 2.7% among films, against a bar of 2% and 22% for predicting no change", "least_change_taken_as_resolved": "4%"}, "mean coordination number": {"bar": "missed, with an error in a change of 13% (15% among films), against a bar of 10% and 69% for predicting no change", "least_change_taken_as_resolved": "17%"}}}, "atoms_in_the_cell": {"O": 68, "Ta": 4, "Te": 29}, "density_g_per_cm3": 5.948, "youngs_modulus_gpa": 48.177, "mean_coordination": 4.333, "mean_bond_length_angstrom": 1.969, "formation_energy_ev_per_atom": -1.354, "static_dielectric_constant": 29.725, "refractive_index": 2.218, "tauc_gap_ev": 3.478, "bulk_modulus_gpa": 33.652, "shear_modulus_gpa": 19.097, "electronic_dielectric_constant": 4.631, "hse06_gap_between_levels_at_gamma_ev": 3.707, "failures": [], "structure_from_the_learned_potential": {"cubic_cell_side_angstrom": 11.439, "positions_angstrom": {"O": [[1.118, 5.471, 8.438], [4.848, 4.124, 0.815], [8.199, 2.68, 8.496], [4.966, 7.722, 1.839], [3.117, 0.563, 2.432], [7.457, 3.953, 10.754], [1.858, 2.787, 6.17], [7.682, 5.855, 8.376], [4.671, 11.183, 4.68], [0.121, 1.319, 1.487], [0.197, 0.722, 6.577], [6.148, 9.85, 2.908], [4.924, 6.619, 8.163], [3.026, 7.197, 10.109], [4.588, 10.171, 0.529], [4.056, 9.454, 9.03], [7.295, 11.08, 5.225], [9.696, 10.973, 1.57], [3.138, 0.108, 6.704], [7.366, 4.946, 3.844], [10.612, 7.168, 7.311], [5.548, 2.176, 3.245], [2.423, 2.422, 0.467], [0.673, 1.428, 10.26], [8.036, 10.466, 7.962], [8.729, 10.986, 10.553], [5.107, 5.294, 5.526], [6.12, 9.162, 6.749], [6.08, 11.41, 10.13], [2.384, 8.563, 0.977], [0.574, 8.342, 5.262], [2.047, 10.318, 4.325], [9.573, 2.075, 10.733], [9.602, 9.828, 5.89], [7.519, 3.131, 1.701], [2.814, 4.69, 4.48], [3.428, 0.619, 9.346], [0.099, 4.398, 10.729], [9.706, 7.181, 4.785], [2.209, 7.266, 3.312], [3.428, 4.85, 9.889], [4.097, 8.639, 4.854], [0.023, 5.479, 2.918], [5.647, 1.763, 7.701], [7.481, 9.408, 0.733], [3.415, 4.427, 7.45], [7.987, 6.593, 11.056], [10.884, 10.772, 3.798], [9.294, 4.893, 6.067], [6.636, 7.964, 4.42], [0.614, 1.668, 3.924], [11.305, 8.41, 2.564], [10.918, 3.142, 8.458], [2.823, 6.854, 6.031], [2.097, 7.963, 8.054], [1.217, 10.459, 8.38], [8.768, 9.027, 3.192], [6.786, 8.405, 9.243], [9.553, 4.929, 0.934], [0.36, 7.936, 10.126], [9.989, 2.976, 2.933], [11.186, 10.657, 10.917], [8.24, 0.97, 2.789], [2.43, 5.412, 1.175], [9.402, 8.492, 9.147], [6.93, 3.72, 6.34], [9.662, 1.299, 4.868], [4.91, 1.497, 0.538]], "Ta": [[10.208, 0.844, 2.889], [10.415, 8.992, 4.16], [5.858, 9.708, 4.977], [3.147, 6.246, 8.314]], "Te": [[9.426, 9.639, 0.3], [9.367, 3.703, 9.71], [2.288, 8.939, 5.887], [3.826, 9.217, 2.075], [7.404, 2.557, 3.513], [4.906, 11.118, 8.583], [11.368, 2.306, 5.549], [2.203, 9.003, 9.695], [10.512, 6.929, 9.239], [3.613, 3.554, 5.815], [1.861, 0.751, 7.94], [3.863, 6.415, 4.397], [1.079, 7.089, 1.798], [11.074, 4.008, 1.774], [6.406, 3.36, 8.174], [1.548, 0.724, 0.414], [4.011, 2.603, 1.801], [10.791, 6.014, 5.762], [8.776, 0.036, 6.342], [2.952, 0.529, 4.374], [7.91, 8.608, 7.669], [7.267, 5.52, 5.604], [10.309, 0.48, 9.774], [1.16, 3.77, 9.326], [7.596, 4.937, 0.937], [6.118, 11.364, 0.585], [3.919, 5.739, 0.097], [7.128, 8.229, 2.481], [6.556, 6.555, 9.701]]}}, "structure_relaxed_by_dft": {"cubic_cell_side_angstrom": 11.545, "positions_angstrom": {"O": [[1.112, 5.525, 8.531], [4.788, 4.095, 0.771], [8.289, 2.77, 8.544], [5.012, 7.789, 1.854], [3.178, 0.521, 2.488], [7.521, 4.05, 10.888], [1.898, 2.787, 6.206], [7.761, 5.952, 8.503], [4.731, 11.244, 4.721], [0.117, 1.339, 1.504], [0.273, 0.701, 6.625], [6.224, 9.923, 2.957], [4.934, 6.654, 8.236], [3.064, 7.277, 10.217], [4.635, 10.234, 0.558], [4.084, 9.562, 9.085], [7.369, 11.16, 5.258], [9.726, 11.149, 1.566], [3.195, 0.091, 6.808], [7.34, 5.014, 3.934], [10.705, 7.2, 7.363], [5.623, 2.148, 3.204], [2.417, 2.413, 0.507], [0.659, 1.437, 10.367], [8.159, 10.526, 7.977], [8.823, 11.079, 10.624], [5.11, 5.421, 5.588], [6.214, 9.227, 6.797], [6.1, 11.456, 10.268], [2.426, 8.618, 1.034], [0.6, 8.496, 5.323], [2.11, 10.404, 4.389], [9.65, 2.076, 10.773], [9.697, 9.947, 5.868], [7.619, 3.188, 1.758], [2.829, 4.737, 4.56], [3.475, 0.616, 9.437], [0.085, 4.403, 10.807], [9.84, 7.282, 4.82], [2.199, 7.291, 3.35], [3.403, 4.915, 9.984], [4.159, 8.674, 4.886], [0.01, 5.539, 2.903], [5.743, 1.809, 7.83], [7.544, 9.558, 0.771], [3.39, 4.496, 7.498], [8.057, 6.698, 11.193], [10.997, 10.865, 3.743], [9.32, 4.982, 6.103], [6.747, 8.052, 4.453], [0.635, 1.642, 3.978], [11.478, 8.495, 2.62], [11.004, 3.182, 8.536], [2.798, 6.942, 6.02], [2.172, 8.033, 8.138], [1.269, 10.546, 8.484], [8.898, 9.1, 3.174], [6.866, 8.491, 9.301], [9.64, 4.943, 0.964], [0.372, 8.06, 10.111], [10.144, 3.012, 2.973], [11.261, 10.793, 11.056], [8.334, 1.026, 2.856], [2.439, 5.503, 1.165], [9.488, 8.554, 9.195], [6.903, 3.816, 6.447], [9.806, 1.264, 4.92], [4.897, 1.455, 0.538]], "Ta": [[10.311, 0.876, 2.917], [10.557, 9.089, 4.196], [5.933, 9.775, 5.025], [3.175, 6.307, 8.407]], "Te": [[9.474, 9.788, 0.342], [9.482, 3.719, 9.778], [2.338, 9.016, 5.917], [3.887, 9.269, 2.096], [7.435, 2.572, 3.542], [4.941, 11.217, 8.693], [11.505, 2.269, 5.604], [2.247, 9.068, 9.776], [10.62, 7.023, 9.291], [3.607, 3.597, 5.892], [1.906, 0.718, 8.02], [3.845, 6.467, 4.425], [1.105, 7.17, 1.821], [11.184, 4.056, 1.794], [6.476, 3.415, 8.281], [1.506, 0.737, 0.402], [4.017, 2.577, 1.78], [10.82, 6.046, 5.808], [8.848, 0.011, 6.363], [3.03, 0.499, 4.398], [7.985, 8.668, 7.738], [7.204, 5.605, 5.671], [10.402, 0.46, 9.872], [1.149, 3.825, 9.395], [7.697, 4.975, 0.967], [6.129, 11.451, 0.607], [3.936, 5.755, 0.091], [7.236, 8.328, 2.532], [6.675, 6.654, 9.841]]}}, "run_times": ["melt and quench on the learned potential PET-MAD-S 1.6 (with VASP's single points, to correct its pressure), 6 runs (97 to 101 atoms): 5,654 to 10,094 s each on 4 vCPUs (AMD EPYC).", "r²SCAN+rVV10 relaxation in VASP, 6 runs (97 to 101 atoms): 567 to 1,768 s each on 16 vCPUs (AMD EPYC).", "r²SCAN response to a field in VASP, 3 runs (97 to 101 atoms): 1,689 to 1,845 s each on 16 vCPUs (AMD EPYC, Intel Xeon).", "r²SCAN+rVV10 force constants in VASP, 3 runs (97 to 101 atoms): 806 to 1,079 s each on 16 vCPUs (AMD EPYC).", "r²SCAN+rVV10 elastic constants in VASP, 5 runs (97 to 101 atoms): 769 to 1,784 s each on 16 vCPUs (AMD EPYC).", "HSE06 levels in VASP, 3 runs (97 to 101 atoms): 194 to 310 s each on 16 vCPUs (AMD EPYC).", "r²SCAN optical spectrum in VASP, 3 runs (97 to 101 atoms): 593 to 973 s each on 16 vCPUs (AMD EPYC)."]}